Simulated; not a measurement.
{"series": "Ir adatoms on Ru(0001), with a pseudomorphic cap beneath them", "what_changes": "the cap", "about": "These values are gathered from the members' own records, and the series may have further members that aren't given here. A pair of members is compared in the methods that have both. The methods disagree on it if two put it in opposite orders, each by more than any stated margin, and it's otherwise too close to tell if one is within that margin. Signs are counted likewise. A percentage is null where the mean size is within the margin. Agreement between methods doesn't show that they're right.", "quantities": [{"quantity": "barrier for hopping, in the easiest direction, in eV", "methods_and_checks": [{"for": ["none"], "about": "Plane-wave PAW in the DFT code. Sites and paths were searched on a learned potential that was corrected to each member's first method, and were converged in every semilocal one, while any hybrid's values are single points. A barrier for hopping is the highest saddle on the lowest route that was found from the adatom's lowest site to a copy of it, less that site's energy. On flat faces, mostly of metals, r²SCAN+rVV10's barriers have a median error of 26% against 87 measurements, which misses our mark of 20%."}, {"for": ["1 Ir layer", "2 Ir layers"], "about": "Plane-wave PAW in the DFT code. Sites and paths were searched on a learned potential that was corrected to each member's first method, and were converged in every semilocal one, while any hybrid's values are single points. A barrier for hopping is the highest saddle on the lowest route that was found from the adatom's lowest site to a copy of it, less that site's energy. On flat faces, mostly of metals, r²SCAN+rVV10's barriers have a median error of 26% against 87 measurements, which misses our mark of 20%. No strained, capped, alloyed or partly covered metal was among them."}], "members": [{"member": "none", "r²SCAN+rVV10": 0.54, "PBEsol": 0.554, "RPBE": 0.51}, {"member": "1 Ir layer", "r²SCAN+rVV10": 0.358, "PBEsol": 0.382, "RPBE": 0.354}, {"member": "2 Ir layers", "note": "Its own record lists a doubt.", "r²SCAN+rVV10": 0.409, "PBEsol": 0.457, "RPBE": 0.439}], "agreement": {"margin": 0.02, "all methods": {"on_each_member's_sign": {"agree": 3, "disagree": 0}, "on_each_pair's_order": {"agree": 3, "disagree": 0}}, "PBEsol against r²SCAN+rVV10": {"on_each_member's_sign": {"agree": 3, "disagree": 0}, "on_each_pair's_order": {"agree": 3, "disagree": 0}, "mean_difference": 0.0287, "mean_absolute_difference_as_percent_of_the_mean_size": 6.6, "mean_absolute_difference_in_changes_between_members_as_percent_of_their_mean_size": 18.7}, "RPBE against r²SCAN+rVV10": {"on_each_member's_sign": {"agree": 3, "disagree": 0}, "on_each_pair's_order": {"agree": 3, "disagree": 0}, "mean_difference": -0.00133, "mean_absolute_difference_as_percent_of_the_mean_size": 4.9, "mean_absolute_difference_in_changes_between_members_as_percent_of_their_mean_size": 33.0}}}, {"quantity": "adsorption energy, in eV", "methods_and_checks": ["Plane-wave PAW in the DFT code. Sites and paths were searched on a learned potential that was corrected to each member's first method, and were converged in every semilocal one, while any hybrid's values are single points. An adsorption energy is from the clean slab and the free atom, and is negative where the atom binds. Against 26 measured adsorption energies of metal atoms, nearly all on metals, r²SCAN+rVV10's median error is 26% (0.53 eV; always guessing the measured median gives 15%), and it binds too strongly in 21. That misses our mark of 10%."], "members": [{"member": "none", "r²SCAN+rVV10": -6.135, "PBEsol": -6.874, "RPBE": -5.426}, {"member": "1 Ir layer", "r²SCAN+rVV10": -5.368, "PBEsol": -6.116, "RPBE": -4.725}, {"member": "2 Ir layers", "note": "Its own record lists a doubt.", "r²SCAN+rVV10": -5.713, "PBEsol": -6.376, "RPBE": -5.03}], "agreement": {"margin": 0.02, "all methods": {"on_each_member's_sign": {"agree": 3, "disagree": 0}, "on_each_pair's_order": {"agree": 3, "disagree": 0}}, "PBEsol against r²SCAN+rVV10": {"on_each_member's_sign": {"agree": 3, "disagree": 0}, "on_each_pair's_order": {"agree": 3, "disagree": 0}, "mean_difference": -0.717, "mean_absolute_difference_as_percent_of_the_mean_size": 12.5, "mean_absolute_difference_in_changes_between_members_as_percent_of_their_mean_size": 11.1}, "RPBE against r²SCAN+rVV10": {"on_each_member's_sign": {"agree": 3, "disagree": 0}, "on_each_pair's_order": {"agree": 3, "disagree": 0}, "mean_difference": 0.678, "mean_absolute_difference_as_percent_of_the_mean_size": 11.8, "mean_absolute_difference_in_changes_between_members_as_percent_of_their_mean_size": 8.6}}}]}